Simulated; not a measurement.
{"formula": "Co3C", "space_group": "Pnma", "property": "magnetic ground state among collinear orders", "method": {"name": "r²SCAN", "program": "dft", "known_error": "On metals of V to Ni other than oxides and halides in our tests, it told rightly whether a magnet has a net moment or is an antiferromagnet in 82 of 96, made strong magnets' net moments 14% too large on average, and gave moments to 13 of 22 that have no magnetic order. Its competing phases and elements may have used one too. Put on one zero, their energies agreed within 0.13 meV per atom in nine of ten, but about one magnetic run in fifty ended in another state."}, "notes": ["The moments are spins alone, and a site's is that within a sphere whose radius is about 0.4 of its atom's shortest bond.", "A label such as Co1 counts that element's sites, in the structure's order.", "Moments that are too large can reverse the polarisation's sign, as they do in iron.", "r²SCAN puts the magnetic metals Cr, Fe and Co too low in energy beside many of their compounds, so one that has been made can seem unstable, most of all where that element is among its competing phases.", "In our tests r²SCAN made most magnetic metals' net moments too large, a few by over half. A weak moment can be several times too large, and even a large one may not be real."], "caution": "Some of these results are doubtful; see the notes after them.", "structure": {"cell": {"a": 4.898, "b": 6.645, "c": 4.432}, "sites": [["Co", "4c", 0.0361, 0.25, 0.1594], ["Co", "8d", 0.1822, 0.0695, 0.6657], ["C", "4c", 0.3795, 0.25, 0.9444]], "relaxed_in": "r²SCAN", "starting_structure": "a calculated one from the Materials Project"}, "values": {"magnetic_order": "ferromagnetic", "kind_of_order_is_decided_in_this_method": true, "net_moment_μB_per_formula_unit": 3.93, "magnetisation_T": 1.27, "site_moments_μB": {"Co1": 1.32, "Co2": 1.38, "C": -0.06}, "spin_polarisation_at_fermi_level_percent": -60, "list_of_orders": [{"order": "parallel spins", "energy_meV_per_magnetic_atom": 0}, {"order": "spins opposed in all of the Co2–Co2 pairs at 2.40 Å, half at 2.49 Å and none of the Co1–Co2 pairs at 2.50 Å", "energy_meV_per_magnetic_atom": 64}, {"order": "spins opposed in none of the Co2–Co2 pairs at 2.40 Å, 1/3 at 2.49 Å and none of the Co1–Co2 pairs at 2.50 Å", "energy_meV_per_magnetic_atom": 79}]}, "ground_state": {"method": "r²SCAN", "program": "dft", "energy_above_hull_meV_per_atom": 234}, "notes_on_the_results": {"notes": ["By their coarse meshes of k-points, the list's energies can be several meV off.", "The polarisation is averaged over about 0.1 eV, and is negative since it favours the minority spin.", "Learned potentials relaxed some other structures of this formula and put them higher, and DFT didn't calculate them, so one may still be lower.", "This is the lowest state found from 11 collinear starts. The list's distances and energies, per Co, are from rougher runs with fewer k-points, on the structure relaxed from parallel spins. With the two compared states relaxed and with the full k-points, the best other state lies 43 meV per Co higher. The list leaves out further states, from +80 up.", "The best other state, which lay at +64 meV per Co in the rougher runs, has relaxed into a structure that differs from the ground state's by a strain of up to 0.7% and shifts of up to 0.18 Å. A start with parallel spins that is relaxed from there reaches no clearly lower form."]}}